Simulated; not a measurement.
{"subject": "A step of wet etching: the Si–C bond of Si(OH)F₂–CH₃, attacked in water by water, helped by NH₃, with 3 further water molecules", "context": "The cluster is a free molecule that stands for one site of a low-k organosilicate, with no lattice to hold it. The etchant is met in ammonia and the SC-1 clean. Clusters and etchants are crossed systematically, so this needn't be a workable etch, and one step's rate isn't a film's etch rate.", "cluster_smiles": "O[Si:1](F)(F)[CH3:2]", "etchant_smiles": "[OH2:3].N", "numbered_atoms": "1 is the centre, 2 leaves it, and 3 or an atom like it attacks. Protons on N, O, S and halogens are free to move, so the names are of the starting forms.", "total_charge": 0, "method": {"search": "A learned potential (OrbMol-v2), with a correction for the solvent that we fitted to DFT, searched at random for the complexes, intermediates and saddles, with protons passing directly or by way of the other molecules. It kept only paths on which the named etchant breaks the named bond, though a water may bind the centre too, and which leave the cluster's other bonds whole. So an attack by another of the molecules, on another bond or on a capping group may be faster. Most of that search ran on a quicker network that we taught to copy the potential, which then refined the lowest. All structures are closed shells, so no path by way of radicals, or of the solid's own electrons and holes, was searched.", "structures_and_vibrations": "B3LYP-D4 in PySCF, in a C-PCM continuum of water with SMD's radii (but at least 2 Å for metals), then converged the lowest candidates, followed each saddle downhill to both its ends by relaxations in short steps, and gave the vibrations, by differences of its forces. Its basis is def2-SVP on H to F, and def2-TZVP on heavier atoms without the main groups' f functions, with diffuse functions on N, chalcogens and halogens. Every structure, vibration and energy here is from DFT or beyond. ", "energies": "Final energies are single points by PySCF, in the def2-TZVPD basis with density fitting, in SMD's continuum of water at 25 °C, with SMD18's radii for Br and I and at least 2 Å for each metal. Elements past Kr have def2's scalar-relativistic core potentials, and there is no other relativity, no spin–orbit coupling and no counterpoise correction. The second continuum is C-PCM, with 1.2 times the van der Waals radii (1.32 Å for H, and at least 2.4 Å for metals) and no surface tensions. The values in a vacuum are on the same structures. There most ions with two or more negative charges don't bind their last electrons, which only the basis holds in. CCSD(T) is a composite estimate of its basis limit in a vacuum, with ωB97M-V's solvation energy added: Hartree–Fock in quadruple zeta, MP2's correlation extrapolated from triple and quadruple zeta (both by PySCF), and Psi4's DLPNO-CCSD(T) less its local MP2 in triple zeta, with its normal cut-offs, but for a tight one on pairs and looser ones on triples. The bases are jun-cc-pV(n+d)Z for H, B to F and Al to Cl, cc-pwCVnZ for the d block, and aug-cc-pwCVnZ less its highest diffuse shell for the heavier p block, with core potentials from Cu on. The d block's outer cores and the heavier p block's d shells are correlated, and other cores are frozen. On 14 small reactions of ours, the local approximation was 0.014 eV (0.6% of their mean size) from canonical CCSD(T) on average, and at most 0.04 eV (3%), and bound every complex a little too weakly.", "charges_and_bond_orders": "Charges, Wiberg's bond orders (both in intrinsic atomic orbitals) and frontier levels are ωB97M-V's in SMD. Atoms are numbered by their lines in that point's own structure, and angles are in degrees.", "free_energies": "A free energy adds to each method's energy the zero-point and thermal terms of a rigid rotor and harmonic oscillator, with Grimme's free-rotor entropy for soft modes, at 1 mol/L. Each state is the lowest arrangement that was found for it, with no symmetry number or entropy of conformers, so values are for one bond. Changes of conformer and of hydrogen bonds, the moves of protons away from an intermediate's centre or within the reactants' and products' complexes, and a metal's uptake of water are all taken to be fast.", "barriers_and_rates": "The barrier is the largest rise in free energy along the path, from the separate reactants, their complex, or any intermediate that is reached before that rise's top. B3LYP-D4, with estimated thermal terms, judges which minima off the path are so reached. But where such a minimum seemed deep enough to raise the barrier, and its way in lay within about 30 kJ/mol of that top, ωB97M-V at 25 °C settles it for all methods. Every method's barrier is along the path that is lowest by ωB97M-V, which needn't be its own lowest. Rates are Eyring's, with no tunnelling or recrossing. The continuum is that of pure water at 25 °C at every temperature, which is a rough stand-in for a hot or concentrated bath, and its own entropy is counted in the energy. Bringing molecules together costs a gas's entropy here, so a barrier from the separate reactants probably grows too fast with temperature, by roughly 15 kJ/mol in 100 K, and these rates give no reliable activation energy."}, "known_errors": "These calculations missed their check against measurements, in every method. On 31 measured rates of molecules in water, ωB97M-V's barriers are 13 kJ/mol (17%) off on average, which is over a hundredfold in rate. It orders 49 of 53 clearly different pairs of molecules' rates rightly, but its differences are about as far off as the measured ones are large. Against 19 etch rates of Si, Ge and their compounds, each taken as one site's barrier, it's 27 kJ/mol (30%) off, and orders only 16 of 21 clear pairs rightly, so it doesn't predict selectivities. Its 22 activation energies are 30 kJ/mol (51%) too low on average. No molecule tested an oxidation, fluoride's attack on Si, or any bond of Si or Ge but Si–O, and nothing tested HfO₂, ZrO₂, a low-k film or any III–V compound but AlN. Water's own path also runs in such a bath, so a barrier above water's doesn't mean that this etchant slows the step. In our own tests, three new searches in place of the one, with an earlier and less thorough way of following them up, moved 102 barriers by 4 kJ/mol (6%) on average, 13 of them by over 10, and by at most 26. Converging and vibrating the structures again in a triple-zeta basis on every atom moved 21 smaller cases' barriers by 1.2 kJ/mol (1.4%) on average, and by at most 4. The forces leave out the grid's response. Adding it, on a finer grid, moved 34 structures' free energies by 0.3 kJ/mol on average (0.4% of a typical barrier), and by at most 3.", "separate_reactants": {"about": "The zero of every level is the cluster alone at 1 mol/L, and the etchant together with its waters at 1 mol/L, each in the continuum.", "cluster": {"centre": "Si2", "centre's_charge": 1.98, "centre's_neighbours": [{"atoms": "Si2–C1", "group": "CH₃, which leaves", "length_ang": 1.822, "bond_order": 0.84, "charge": -0.96}, {"atoms": "Si2–O3", "group": "OH", "length_ang": 1.622, "bond_order": 0.8, "charge": -0.91, "hydrogen_bonds_accepted": 0, "angle_from_the_leaving_atom": 112}, {"atoms": "Si2–F4", "group": "F", "length_ang": 1.613, "bond_order": 0.63, "charge": -0.59, "hydrogen_bonds_accepted": 0, "angle_from_the_leaving_atom": 112}, {"atoms": "Si2–F5", "group": "F", "length_ang": 1.613, "bond_order": 0.63, "charge": -0.59, "hydrogen_bonds_accepted": 0, "angle_from_the_leaving_atom": 112}], "highest_filled_eV": -12.235, "lowest_empty_eV": 0.772}, "etchant_with_its_waters": {"molecules": "NH₃ + 4 H₂O", "highest_filled_eV": -10.638, "imaginary_modes_counted_as_real_per_cm": ["34i"]}}, "mechanism": "associative: the centre takes a new group, and the bond breaks afterwards", "lowest_path_found": [{"point": "the reactants' complex", "molecules": "SiCH₃OF₂⁻ + NH₄⁺ + 4 H₂O", "free_energy_at_25_C_kJ_per_mol": {"ωB97M-V": 10.6, "PBE0-D3(BJ)": 3.1, "r²SCAN-D4": 0.9, "LC-ωPBE-D3(BJ)": 7.5, "CCSD(T)": 13.0, "ωB97M-V in C-PCM": 12.9}, "energy_without_thermal_terms_by_ωB97M-V_kJ_per_mol": -52.8, "centre": "Si2", "centre's_charge": 1.91, "centre's_neighbours": [{"atoms": "Si2–C5", "group": "CH₃, which leaves", "length_ang": 1.841, "bond_order": 0.79, "charge": -0.96}, {"atoms": "Si2–O1", "group": "O", "length_ang": 1.579, "bond_order": 0.97, "charge": -1.04, "hydrogen_bonds_accepted": 3, "angle_from_the_leaving_atom": 117}, {"atoms": "Si2–F3", "group": "F", "length_ang": 1.632, "bond_order": 0.6, "charge": -0.6, "hydrogen_bonds_accepted": 0, "angle_from_the_leaving_atom": 108}, {"atoms": "Si2–F4", "group": "F", "length_ang": 1.632, "bond_order": 0.6, "charge": -0.6, "hydrogen_bonds_accepted": 0, "angle_from_the_leaving_atom": 108}]}, {"point": "saddle 1", "what": "Between the two ends of its descents, Si2–O9 forms and H23 moves from O9 to N7.", "unstable_mode_per_cm": "192i", "that_mode_mostly_changes": ["N7–H23", "O9–H23", "Si2–O9"], "free_energy_at_25_C_kJ_per_mol": {"ωB97M-V": 46.4, "PBE0-D3(BJ)": 45.8, "r²SCAN-D4": 39.1, "LC-ωPBE-D3(BJ)": 46.8, "CCSD(T)": 53.4, "ωB97M-V in C-PCM": 48.8}, "energy_without_thermal_terms_by_ωB97M-V_kJ_per_mol": -13.1, "centre": "Si2", "centre's_charge": 1.88, "centre's_neighbours": [{"atoms": "Si2–C5", "group": "CH₃, which leaves", "length_ang": 1.859, "bond_order": 0.79, "charge": -0.94}, {"atoms": "Si2–O1", "group": "OH", "length_ang": 1.642, "bond_order": 0.78, "charge": -0.94, "hydrogen_bonds_accepted": 0, "angle_from_the_leaving_atom": 124}, {"atoms": "Si2–F3", "group": "F", "length_ang": 1.685, "bond_order": 0.53, "charge": -0.64, "hydrogen_bonds_accepted": 0, "angle_from_the_leaving_atom": 98}, {"atoms": "Si2–F4", "group": "F", "length_ang": 1.645, "bond_order": 0.59, "charge": -0.6, "hydrogen_bonds_accepted": 0, "angle_from_the_leaving_atom": 117}, {"atoms": "Si2–O9", "group": "OH₂", "length_ang": 2.073, "bond_order": 0.3, "charge": -0.73, "hydrogen_bonds_accepted": 1, "angle_from_the_leaving_atom": 87}], "other_changing_bonds": [{"atoms": "N7–H23", "length_ang": 1.439, "bond_order": 0.32}, {"atoms": "O9–H23", "length_ang": 1.11, "bond_order": 0.54}]}, {"point": "intermediate 1", "what": "an adduct", "molecules": "SiCH₅O₂F₂⁻ + NH₄⁺ + 3 H₂O", "free_energy_at_25_C_kJ_per_mol": {"ωB97M-V": 6.4, "PBE0-D3(BJ)": 8.5, "r²SCAN-D4": 2.9, "LC-ωPBE-D3(BJ)": 7.2, "CCSD(T)": 13.8, "ωB97M-V in C-PCM": 8.6}, "energy_without_thermal_terms_by_ωB97M-V_kJ_per_mol": -69.9, "centre": "Si2", "centre's_charge": 1.86, "centre's_neighbours": [{"atoms": "Si2–C5", "group": "CH₃, which leaves", "length_ang": 1.871, "bond_order": 0.77, "charge": -0.93}, {"atoms": "Si2–O1", "group": "OH", "length_ang": 1.697, "bond_order": 0.68, "charge": -0.89, "hydrogen_bonds_accepted": 1, "angle_from_the_leaving_atom": 121}, {"atoms": "Si2–F3", "group": "F", "length_ang": 1.747, "bond_order": 0.45, "charge": -0.64, "hydrogen_bonds_accepted": 1, "angle_from_the_leaving_atom": 94}, {"atoms": "Si2–F4", "group": "F", "length_ang": 1.756, "bond_order": 0.46, "charge": -0.68, "hydrogen_bonds_accepted": 0, "angle_from_the_leaving_atom": 92}, {"atoms": "Si2–O9", "group": "OH", "length_ang": 1.698, "bond_order": 0.67, "charge": -0.88, "hydrogen_bonds_accepted": 1, "angle_from_the_leaving_atom": 121}]}, {"point": "saddle 2", "what": "Between the two ends of its descents, Si2–C5 breaks and H17 moves from N7 to C5.", "unstable_mode_per_cm": "978i", "that_mode_mostly_changes": ["N7–H17", "C5–H17"], "free_energy_at_25_C_kJ_per_mol": {"ωB97M-V": 147.9, "PBE0-D3(BJ)": 143.6, "r²SCAN-D4": 128.3, "LC-ωPBE-D3(BJ)": 146.7, "CCSD(T)": 158.9, "ωB97M-V in C-PCM": 154.4}, "energy_without_thermal_terms_by_ωB97M-V_kJ_per_mol": 87.2, "centre": "Si2", "centre's_charge": 1.95, "centre's_neighbours": [{"atoms": "Si2–C5", "group": "CH₄, which leaves", "length_ang": 2.106, "bond_order": 0.36, "charge": -0.83}, {"atoms": "Si2–O1", "group": "OH", "length_ang": 1.663, "bond_order": 0.73, "charge": -0.91, "hydrogen_bonds_accepted": 0, "angle_from_the_leaving_atom": 115}, {"atoms": "Si2–F3", "group": "F", "length_ang": 1.674, "bond_order": 0.52, "charge": -0.64, "hydrogen_bonds_accepted": 0, "angle_from_the_leaving_atom": 84}, {"atoms": "Si2–F4", "group": "F", "length_ang": 1.692, "bond_order": 0.52, "charge": -0.64, "hydrogen_bonds_accepted": 0, "angle_from_the_leaving_atom": 84}, {"atoms": "Si2–O9", "group": "OH", "length_ang": 1.653, "bond_order": 0.74, "charge": -0.89, "hydrogen_bonds_accepted": 1, "angle_from_the_leaving_atom": 126}], "other_changing_bonds": [{"atoms": "C5–H17", "length_ang": 1.277, "bond_order": 0.55}, {"atoms": "N7–H17", "length_ang": 1.517, "bond_order": 0.25}]}, {"point": "the products' complex", "molecules": "SiHO₂F₂⁻ + CH₄ + NH₄⁺ + 3 H₂O", "free_energy_at_25_C_kJ_per_mol": {"ωB97M-V": -78.2, "PBE0-D3(BJ)": -79.0, "r²SCAN-D4": -91.1, "LC-ωPBE-D3(BJ)": -77.6, "CCSD(T)": -77.0, "ωB97M-V in C-PCM": -75.9}, "energy_without_thermal_terms_by_ωB97M-V_kJ_per_mol": -135.9, "centre": "Si2", "centre's_charge": 1.98, "centre's_neighbours": [{"atoms": "Si2–C5", "group": "CH₄, which leaves", "length_ang": 3.883, "bond_order": 0, "charge": -0.67}, {"atoms": "Si2–O1", "group": "O", "length_ang": 1.568, "bond_order": 1.0, "charge": -1.09, "hydrogen_bonds_accepted": 2}, {"atoms": "Si2–F3", "group": "F", "length_ang": 1.619, "bond_order": 0.6, "charge": -0.6, "hydrogen_bonds_accepted": 0}, {"atoms": "Si2–F4", "group": "F", "length_ang": 1.627, "bond_order": 0.59, "charge": -0.6, "hydrogen_bonds_accepted": 0}, {"atoms": "Si2–O6", "group": "OH", "length_ang": 1.625, "bond_order": 0.77, "charge": -0.95, "hydrogen_bonds_accepted": 0}]}], "barrier": {"at_25_C_kJ_per_mol": {"ωB97M-V": 147.9, "PBE0-D3(BJ)": 143.6, "r²SCAN-D4": 128.3, "LC-ωPBE-D3(BJ)": 146.7, "CCSD(T)": 158.9, "ωB97M-V in C-PCM": 154.4}, "range_over_the_methods_kJ_per_mol": 30.6, "that_range_as_percent_of_ωB97M-V's_barrier": 21, "by_ωB97M-V_it_runs": "from the separate reactants to saddle 2", "its_parts_by_ωB97M-V_kJ_per_mol": {"energy_in_a_vacuum": 81.4, "the_continuum": 5.8, "zero_point_energy": 4.1, "thermal_enthalpy": -3.5, "minus_T_times_entropy": 60.1}, "the_same_rise_by_the_structures'_B3LYP-D4_kJ_per_mol": 157.2}, "rates": [{"celsius": 25, "barrier_by_ωB97M-V_kJ_per_mol": 147.9, "log10_of_the_rate_per_second_with_1_mol_per_L_of_etchant": {"ωB97M-V": -13.1, "PBE0-D3(BJ)": -12.4, "r²SCAN-D4": -9.7, "LC-ωPBE-D3(BJ)": -12.9, "CCSD(T)": -15.0, "ωB97M-V in C-PCM": -14.3}, "log10_of_the_dilute_rate_constant_from_the_separate_reactants_by_ωB97M-V_L_per_mol_s": -13.1}, {"celsius": 80, "barrier_by_ωB97M-V_kJ_per_mol": 159.2, "log10_of_the_rate_per_second_with_1_mol_per_L_of_etchant": {"ωB97M-V": -10.7, "PBE0-D3(BJ)": -10.0, "r²SCAN-D4": -7.8, "LC-ωPBE-D3(BJ)": -10.5, "CCSD(T)": -12.3, "ωB97M-V in C-PCM": -11.6}}], "net_reaction": {"about": "That bond's reaction with the neutral reagent, between separate molecules in the continuum with no explicit water, each at 1 mol/L but for water, which is pure. Against eight measured equilibria, ωB97M-V's net reactions are 28 kJ/mol (109%) too favourable for the four in which HF replaces a borate's OH, and 6 (47%) off on average for the rest.", "smiles": "C[Si](O)(F)F + O >> C + O[Si](O)(F)F", "free_energy_at_25_C_kJ_per_mol": {"ωB97M-V": -88.0, "PBE0-D3(BJ)": -82.9, "r²SCAN-D4": -93.2, "LC-ωPBE-D3(BJ)": -83.0, "CCSD(T)": -90.8, "ωB97M-V in C-PCM": -96.9}, "energy_without_thermal_terms_by_ωB97M-V_kJ_per_mol": -77.3}, "starts_in_the_search": 8340, "series": ["Si–CH₃, with OH or F on the centre, in which what changes is the number of F groups on the centre", "Si(OH)F₂–CH₃ with each etchant"], "structures_ang": {"the separate cluster": ["C -0.295 -0.477 1.139", "Si 0.006 0.411 -0.424", "O 0.866 -0.481 -1.469", "F 0.760 1.815 -0.174", "F -1.375 0.869 -1.122", "H -0.881 0.151 1.828", "H 0.661 -0.735 1.622", "H -0.852 -1.408 0.948", "H 1.111 -0.146 -2.347"], "the reactants' complex": ["O -0.580 0.790 0.142", "Si -1.520 1.654 1.071", "F -2.926 1.996 0.315", "F -0.906 3.151 1.283", "C -1.927 0.969 2.731", "O -1.229 -0.197 -2.250", "N 0.509 -1.578 0.785", "O 1.814 1.543 -0.752", "O 0.793 -2.076 -2.712", "O 2.721 -1.007 -0.924", "H 0.068 -1.428 -2.554", "H -1.005 0.815 3.314", "H -2.431 -0.006 2.626", "H -2.588 1.644 3.295", "H -1.040 0.189 -1.348", "H -2.100 -0.612 -2.169", "H 3.684 -1.086 -0.862", "H 0.663 -1.691 1.792", "H -0.058 -2.360 0.443", "H 1.685 1.975 -1.610", "H 0.894 1.322 -0.429", "H 1.529 -1.754 -2.153", "H 1.420 -1.564 0.285", "H 0.017 -0.652 0.585", "H 2.514 -0.035 -0.905"], "saddle 1": ["O -0.659 -1.317 1.267", "Si 0.822 -0.983 1.892", "F 0.691 -2.158 3.092", "F 2.104 -1.759 1.214", "C 1.185 0.477 2.983", "O -2.208 0.248 -0.319", "N 0.801 -0.933 -1.918", "O -0.620 2.476 0.207", "O 1.085 0.306 0.290", "O -2.013 -0.353 -3.052", "H -1.117 -0.720 0.622", "H 1.160 0.207 4.049", "H 0.448 1.274 2.804", "H 2.178 0.896 2.754", "H -2.163 0.047 -1.280", "H -1.778 1.127 -0.221", "H 1.541 -0.726 -2.592", "H -0.097 -0.724 -2.370", "H 0.826 -1.942 -1.747", "H 0.076 1.777 0.244", "H -0.380 3.031 -0.550", "H 1.984 0.672 0.287", "H 0.972 -0.214 -0.684", "H -2.570 -1.093 -3.341", "H -2.266 0.385 -3.630"], "intermediate 1": ["O -1.758 0.463 -0.724", "Si -1.617 -0.037 0.891", "F -0.102 0.834 0.932", "F -3.069 -1.005 0.708", "C -2.379 0.964 2.276", "O 2.703 1.768 -1.630", "N 0.583 -0.078 -2.202", "O 2.556 0.355 0.725", "O -0.733 -1.448 1.224", "O 1.455 -2.028 -0.302", "H -2.552 0.113 -1.154", "H -3.285 1.477 1.912", "H -2.700 0.295 3.092", "H -1.699 1.719 2.694", "H 2.749 1.336 -0.740", "H 2.440 2.683 -1.452", "H 0.419 -0.303 -3.188", "H 0.946 -0.912 -1.697", "H -0.313 0.207 -1.744", "H 2.470 -0.558 0.383", "H 1.621 0.590 0.910", "H -1.302 -2.230 1.275", "H 1.288 0.686 -2.120", "H 1.615 -2.982 -0.353", "H 0.665 -1.910 0.285"], "saddle 2": ["O 3.123 -1.163 -1.005", "Si 1.757 -0.611 -0.236", "F 2.420 0.915 -0.050", "F 1.084 -2.153 -0.062", "C 1.831 -0.655 1.868", "O -3.109 1.133 -1.111", "N -0.742 0.261 1.593", "O -0.677 2.407 -0.995", "O 0.507 -0.026 -1.145", "O -1.861 -1.296 -1.401", "H -2.401 -0.469 -1.323", "H 2.100 0.226 2.467", "H 2.802 -1.048 1.503", "H 1.429 -1.475 2.479", "H -2.283 1.676 -1.051", "H -3.531 1.220 -0.243", "H 0.687 -0.235 1.485", "H -1.029 0.290 2.574", "H -1.394 -0.347 1.094", "H -0.467 2.942 -1.774", "H -0.847 1.202 1.208", "H -0.141 1.579 -1.089", "H -0.284 -0.608 -1.284", "H 3.106 -2.105 -1.230", "H -2.080 -1.663 -2.271"], "the products' complex": ["O -0.663 1.344 0.379", "Si -1.903 0.826 -0.431", "F -3.252 0.702 0.457", "F -2.366 1.906 -1.555", "C -1.694 -1.603 2.592", "O -1.786 -0.618 -1.168", "N 1.256 -0.371 1.098", "O 0.582 -1.401 -2.127", "O 1.247 2.701 -0.878", "O 2.523 0.372 -1.368", "H 0.447 0.300 0.877", "H -1.164 -2.270 3.288", "H -2.779 -1.694 2.748", "H -1.384 -0.564 2.771", "H -1.449 -1.882 1.557", "H -0.898 -0.896 -1.528", "H 1.310 -0.758 -1.942", "H 1.666 -0.155 2.011", "H 1.966 -0.258 0.353", "H 0.552 -1.485 -3.092", "H 0.918 -1.338 1.104", "H 0.856 3.147 -1.643", "H 0.480 2.249 -0.416", "H 2.145 1.289 -1.294", "H 3.389 0.459 -1.793"]}, "run_times": ["search by a learned potential (OrbMol-v2) plus a model of solvation (25 atoms): 682 s on 32 vCPUs (Intel Xeon).", "convergence of saddles, with the descents to their ends, by B3LYP-D4 in C-PCM water, in PySCF, 2 runs (25 atoms): 501 to 536 s each on 8 vCPUs (Intel Xeon).", "relaxation of the lowest candidates by B3LYP-D4 in C-PCM water, in PySCF, 3 runs (25 atoms): 179 to 461 s each on 8 vCPUs (AMD EPYC, Intel Xeon).", "vibrations by B3LYP-D4 in C-PCM water, in PySCF, 5 runs (25 atoms): 533 to 833 s each on 16 vCPUs (AMD EPYC).", "search by a learned potential (OrbMol-v2) plus a model of solvation, 4 runs (3 to 9 atoms): 10 to 171 s each on 4 vCPUs (AMD EPYC).", "relaxation of the lowest candidates by B3LYP-D4 in C-PCM water, in PySCF, 5 runs (3 to 16 atoms): 17 to 155 s each on 4 vCPUs (AMD EPYC, Intel Xeon).", "vibrations by B3LYP-D4 in C-PCM water, in PySCF, 5 runs (3 to 16 atoms): 7 to 267 s each on 4 vCPUs (AMD EPYC).", "search by a learned potential (OrbMol-v2) plus a model of solvation (16 atoms): 433 s on 16 vCPUs (AMD EPYC).", "def2-TZVPD single points in PySCF, in four functionals in SMD water, and in ωB97M-V also in C-PCM and a vacuum, 10 runs (3 to 25 atoms): 18 to 817 s each on 4 vCPUs (AMD EPYC, Intel Xeon)."]}